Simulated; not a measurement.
{"property": "hyperfine couplings of a paramagnetic defect, as ESR and ENDOR would see them", "host": "zinc-blende InP", "formula": "InP", "defect": "Ag on a site of In", "symbol": "Ag_In", "charge": 0, "spin_S": "1", "method": "Every coupling is calculated by DFT, and not measured, in the plane-wave PAW program VASP 6.6.1 (a patched build), with the tensors as in Szász, Hornos, Marsman and Gali (Phys. Rev. B 88, 075202). Each is under its method's name: the screened hybrid HSE06; DD-PBE0, an unscreened hybrid with a share of 1/ε∞ = 0.103 of exact exchange (with ε∞ from r²SCAN in our DFT code); the meta-GGA r²SCAN; or the GGA PBEsol. With less exact exchange a trapped carrier tends to spread further. The cell has 216 sites, on r²SCAN's lattice from our DFT code, with one mean-value k-point, a cutoff of 400 eV and the PAW files Ag_sv_GW, In and P_GW. The starting structure and the spin came from an earlier search over sites, shapes and spins, in r²SCAN and HSE06 in our DFT code. HSE06 relaxed it at that spin, aiming at forces under 0.05 eV/Å. Each method was then made self-consistent at that one structure and spin, from HSE06's orbitals. To show the one k-point's error, which is probably smaller in the hybrids, PBEsol was also run on a 2×2×2 Monkhorst–Pack mesh. The contact term includes VASP's perturbative term for the core's polarisation at Ag, which VASP finds with a GGA's potential in every method. It leaves out the frozen core's polarisation at In and P. No quadrupole coupling is given for In, as the field gradient there depends too much on the PAW file or on spin–orbit coupling. No zero-field splitting is given, since this method can't give one for spins on heavier atoms or on separate anions. The calculation is scalar-relativistic, with no spin–orbit coupling, and so has no g shift and no orbital term. It has no vibrations either. Nuclear spins, moments and abundances are from EasySpin's table, after Stone (IAEA INDC(NDS)-0658 and 0650).", "lab_check": "For transition-metal guests' own nuclei, the method missed its check against 28 measured couplings: HSE06's median error in a coupling's size was 39%, with 8 within 30%. DD-PBE0's was 39%, r²SCAN's 51% and PBEsol's 48%. Even the 16 d³ and d⁵ ions of V to Fe, which have little orbital moment, were all too small in size in HSE06, by 30 to 57%. The 5 d⁷ and d⁸ ions of Co, Ni and Cu, whose orbital term is left out, were all too large, by 15 to 216%. For nuclei other than transition-metal guests' own, the method passed its check against 73 measured couplings of 45 centres: HSE06's median error in a coupling's size was 7%, with 65 within 30%. DD-PBE0's was 7%, r²SCAN's 10% and PBEsol's 19%. HSE06's median error in 16 measured quadrupole couplings' sizes was 8%, and 58 of 71 centres had the point group of their source's model. Signs weren't checked, and many of the measured values were read from abstracts or from others' tables. Another 8 measured centres have no finished calculation.", "known_error": "In tests in HSE06 on a few centres, the largest coupling of the atom with the most spin changed by up to 7% in a cell twice as large (5 centres, in SiC, AlN, Si₃N₄ and HfO₂), by up to 3% with a higher cutoff and finer grids (9 centres), and by under 1% when relaxed further (10). In the first two of those tests, weaker couplings changed by up to 11% and 6%. All of those were at the Γ point. For five more centres in smaller cells of InGaZnO₄, In₂O₃ and ZnO, three of them at a mean-value point, the higher cutoff and finer grids changed none by over 4%. In narrower gaps the spin reaches further, and the errors are larger: for Se⁺ in Si, in PBEsol, 512 sites on a mesh changed the nearest Si's coupling by about 20%, and a weaker one by over a factor of two. Each PAW file was tested on a few small radicals or free ions, against all-electron X2C in PySCF in the same functional, with the coupling's operator by our own code. Each isotope below has VASP's error in a for the worst test with s-like spin, and for the worst with pure p or d spin, whose a comes from polarisation alone, where there was such a test. Those errors are percentages of the all-electron HSE06 value, and a positive one lies on the side away from zero. With p or d spin, much of r²SCAN's and PBEsol's difference from HSE06 in a is this error in the core's treatment, so b and the atoms' spins compare the functionals more fairly. The field gradients weren't tested in that way. Quadrupole couplings of B, Zn, Ga, Ge and In may be somewhat off. Searching 47 defects again, with three times the random moves, found a state that was over 0.1 eV lower at 5 of their 154 stable charges (3%), all in oxides.", "definitions": "Couplings are for H = S·A·I, with the state's whole spin S, and include the sign of the isotope's magnetic moment. The isotropic part a is the contact term. The axial part b is half of the dipolar principal value of largest size, so an axial tensor has a + 2b along its axis and a − b across it. At g = 2, 28.0 MHz splits a line by 1 mT. Vzz is the electric field gradient's principal value of largest size, and η is |Vxx − Vyy|/|Vzz|. In the methods other than HSE06, b and Vzz are from the principal values whose axes lie nearest to HSE06's. An atom's spin is the net spin, in electrons, of all the space that is nearer to it than to any other atom, so a vacancy's is shared among its neighbours. The parts by angular momentum are those within its PAW sphere, which misses much of a diffuse orbital and can take in some of a neighbour's. Places are in Å from the defect's middle. They and the axes are in the Cartesian frame of the primitive cell below. A small v is a vacancy.", "notes": ["Spin lies in the d shell of Ag. Except in high-spin d⁵ and octahedral d³, the missing orbital term can change its couplings by up to a factor of three, or even their sign."], "structure_in_HSE06": {"in_words": "One Ag lies on a 4-fold site of In, with 4 P at 2.45 to 2.52 Å.", "atoms_as_element_x_y_z_spin": ["Ag 0.00 0.00 0.00 0.24", "P -1.42 1.41 -1.41 0.04", "P 1.50 -1.50 -1.36 0.33", "P 1.50 1.36 1.50 0.33", "P -1.36 -1.50 1.50 0.33"]}, "spin_on_all_atoms_by_element": {"HSE06": {"Ag": 0.24, "In": 0.09, "P": 1.66}, "DD-PBE0": {"Ag": 0.23, "In": 0.12, "P": 1.65}, "r²SCAN": {"Ag": 0.23, "In": 0.09, "P": 1.68}, "PBEsol": {"Ag": 0.2, "In": 0.16, "P": 1.64}, "PBEsol on the mesh": {"Ag": 0.2, "In": 0.16, "P": 1.64}}, "isotopes": {"¹⁰⁷Ag": {"I": "1/2", "γ/2π_MHz/T": -1.731, "natural_abundance_percent": 51.839, "tests_on_radicals": {"with pure d spin": {"all_electron_a_in_HSE06_MHz": 108, "VASP's_error_percent": {"HSE06": 2}}, "with s-like spin": {"all_electron_a_in_HSE06_MHz": -1759, "VASP's_error_percent": {"HSE06": 1, "r²SCAN": 1, "PBEsol": 0}}, "VASP's_error_in_b_in_HSE06_percent": 1}}, "³¹P": {"I": "1/2", "γ/2π_MHz/T": 17.251, "natural_abundance_percent": 100.0, "tests_on_radicals": {"with s-like spin": {"all_electron_a_in_HSE06_MHz": 1159, "VASP's_error_percent": {"HSE06": 2, "r²SCAN": -4, "PBEsol": 3}}, "with pure p spin": {"all_electron_a_in_HSE06_MHz": 131, "VASP's_error_percent": {"HSE06": 14, "r²SCAN": -21, "PBEsol": 31}}, "VASP's_error_in_b_in_HSE06_percent": -1}}, "¹¹⁵In": {"I": "9/2", "γ/2π_MHz/T": 9.386, "Q_barn": 0.77, "natural_abundance_percent": 95.71, "tests_on_radicals": {"with s-like spin": {"all_electron_a_in_HSE06_MHz": 3007, "VASP's_error_percent": {"HSE06": -1, "r²SCAN": 1, "PBEsol": 4}}, "with pure p spin": {"all_electron_a_in_HSE06_MHz": -489, "VASP's_error_percent": {"HSE06": 8, "r²SCAN": 53, "PBEsol": 2}}, "VASP's_error_in_b_in_HSE06_percent": 2}}}, "about_the_shells": "No symmetry was imposed on the runs. The approximate point group has those of the crystal's operations that keep the nearby atoms within 0.07 Å (0.2 Å in a flexible network, if its bonds match), and the main spins and their couplings within 15%, in HSE06 or on a mesh if one was run. Spins and tensors are averaged over it, since the supercell and its k-point often have less symmetry than the defect. Where they split like nuclei by more than that, the group found is too low. A shell is the nuclei of one element that lie about as far from the defect's middle and whose principal values match within about 5% of the largest, by symmetry or by chance. Its values are their mean, and its place, neighbours and axis are those of one of them. Only the defect's own atoms, those with the most spin and the most strongly coupled are given, and none that lies nearly as close to the defect's image in the next cell. The values are for one frozen structure, whose spin can be gathered on fewer atoms than ESR finds. A real centre that hops or tunnels between like distortions shows their average, and one on another of the host's sites may differ.", "approximate_point_group": "C3v", "shells": [{"nucleus": "¹⁰⁷Ag", "count": 1, "role": "the defect's own", "place_Å": "0.00 0.00 0.00", "from_the_nearest_atom_with_the_most_spin_Å": 2.52, "neighbours": "4 P at 2.45 to 2.52 Å", "spin_on_each_atom": {"HSE06": 0.243, "DD-PBE0": 0.228, "r²SCAN": 0.228, "PBEsol": 0.198, "PBEsol on the mesh": 0.198}, "spin_in_its_sphere_in_HSE06": {"s": -0.006, "p": 0.02, "d": 0.165}, "isotropic_a_MHz": {"HSE06": 38.3, "DD-PBE0": 25.6, "r²SCAN": 26.9, "PBEsol": 12.3, "PBEsol on the mesh": 12.4}, "core's_part_of_a_in_HSE06_MHz": 3.81, "axial_b_MHz": {"PBEsol": 3.93, "PBEsol on the mesh": 1.19}, "principal_values_in_HSE06_MHz": [49.2, 32.8, 32.8], "axis_of_b_in_HSE06": "0.58 -0.58 0.58"}, {"nucleus": "³¹P", "count": 3, "role": "the one with the most spin in HSE06", "place_Å": "1.50 -1.50 -1.36", "neighbours": "1 Ag at 2.52 Å and 3 In at 2.54 to 2.57 Å", "spin_on_each_atom": {"HSE06": 0.332, "DD-PBE0": 0.284, "r²SCAN": 0.282, "PBEsol": 0.226, "PBEsol on the mesh": 0.199}, "spin_in_its_sphere_in_HSE06": {"s": 0.012, "p": 0.181}, "isotropic_a_MHz": {"HSE06": 92.1, "DD-PBE0": 72.7, "r²SCAN": 99.2, "PBEsol": 67.1, "PBEsol on the mesh": 55.1}, "axial_b_MHz": {"HSE06": 52.1, "DD-PBE0": 42.8, "r²SCAN": 41.1, "PBEsol": 31.9, "PBEsol on the mesh": 24.9}, "principal_values_in_HSE06_MHz": [196, 46.2, 33.8], "axis_of_b_in_HSE06": "-0.52 0.52 0.68"}, {"nucleus": "¹¹⁵In", "count": 6, "place_Å": "2.96 2.88 0.03", "from_the_nearest_atom_with_the_most_spin_Å": 2.57, "neighbours": "4 P at 2.56 to 2.58 Å", "spin_on_each_atom": {"HSE06": 0.01, "DD-PBE0": 0.011, "r²SCAN": 0.009, "PBEsol": 0.012, "PBEsol on the mesh": 0.01}, "spin_in_its_sphere_in_HSE06": {"s": -0.002, "p": 0.008, "d": 0.009}, "isotropic_a_MHz": {"HSE06": -35.2, "DD-PBE0": -26.2, "r²SCAN": -26.9, "PBEsol": -11.7, "PBEsol on the mesh": -10.6}, "axial_b_MHz": {"HSE06": 3.95, "DD-PBE0": 3.69, "r²SCAN": 3.23, "PBEsol": 3.26, "PBEsol on the mesh": 2.55}, "principal_values_in_HSE06_MHz": [-39.9, -38.4, -27.3], "axis_of_b_in_HSE06": "0.60 0.58 -0.55"}, {"nucleus": "¹¹⁵In", "count": 3, "place_Å": "2.99 -3.00 0.05", "from_the_nearest_atom_with_the_most_spin_Å": 2.54, "neighbours": "4 P at 2.54 to 2.56 Å", "spin_on_each_atom": {"HSE06": -0.001, "DD-PBE0": 0.0, "r²SCAN": -0.001, "PBEsol": 0.002, "PBEsol on the mesh": 0.006}, "spin_in_its_sphere_in_HSE06": {"s": -0.003, "p": -0.005, "d": 0.006}, "isotropic_a_MHz": {"HSE06": -36.8, "DD-PBE0": -29.5, "r²SCAN": -31.3, "PBEsol": -21.5, "PBEsol on the mesh": -16.6}, "axial_b_MHz": {"HSE06": -0.52, "DD-PBE0": -0.49, "r²SCAN": -0.76, "PBEsol": -0.45, "PBEsol on the mesh": -0.78}, "principal_values_in_HSE06_MHz": [-37.9, -36.4, -36.1], "axis_of_b_in_HSE06": "0.19 -0.19 0.96"}, {"nucleus": "³¹P", "count": 6, "place_Å": "4.45 -1.51 -4.37", "from_the_nearest_atom_with_the_most_spin_Å": 4.22, "neighbours": "4 In at 2.56 to 2.58 Å", "spin_on_each_atom": {"HSE06": 0.043, "DD-PBE0": 0.043, "r²SCAN": 0.043, "PBEsol": 0.041, "PBEsol on the mesh": 0.031}, "spin_in_its_sphere_in_HSE06": {"s": 0.001, "p": 0.026}, "isotropic_a_MHz": {"HSE06": 9.82, "r²SCAN": 14.1, "PBEsol": 9.63, "PBEsol on the mesh": 7.36}, "axial_b_MHz": {"PBEsol": 7.35, "PBEsol on the mesh": 5.21}, "principal_values_in_HSE06_MHz": [26.4, 1.66, 1.39], "axis_of_b_in_HSE06": "-0.65 0.32 0.69"}, {"nucleus": "³¹P", "count": 1, "caution": "Some of these results are doubtful; see the notes after them.", "place_Å": "-1.42 1.41 -1.41", "from_the_nearest_atom_with_the_most_spin_Å": 4.12, "neighbours": "1 Ag at 2.45 Å and 3 In at 2.53 Å", "spin_on_each_atom": {"HSE06": 0.045, "DD-PBE0": 0.051, "r²SCAN": 0.05, "PBEsol": 0.051, "PBEsol on the mesh": 0.119}, "spin_in_its_sphere_in_HSE06": {"s": -0.001, "p": 0.025, "d": 0.002}, "isotropic_a_MHz": {"HSE06": -12.6, "DD-PBE0": -8.74, "r²SCAN": -0.15, "PBEsol": -2.63, "PBEsol on the mesh": 24.3}, "axial_b_MHz": {"HSE06": -5.05, "DD-PBE0": -5.22, "r²SCAN": -5.32, "PBEsol": -4.79, "PBEsol on the mesh": 10.7}, "principal_values_in_HSE06_MHz": [-22.7, -7.55, -7.55], "axis_of_b_in_HSE06": "0.58 -0.58 0.58", "notes_on_the_results": {"caution": ["Between the one k-point and the mesh, PBEsol differs by over a third in this shell's largest hyperfine coupling, so every method is rough there."]}}, {"nucleus": "³¹P", "count": 3, "place_Å": "4.47 1.43 4.47", "from_the_nearest_atom_with_the_most_spin_Å": 4.2, "neighbours": "4 In at 2.56 Å", "spin_on_each_atom": {"HSE06": 0.024, "DD-PBE0": 0.025, "r²SCAN": 0.025, "PBEsol": 0.024, "PBEsol on the mesh": 0.028}, "spin_in_its_sphere_in_HSE06": {"s": 0.001, "p": 0.014}, "isotropic_a_MHz": {"HSE06": 5.08, "DD-PBE0": 4.34, "r²SCAN": 7.51, "PBEsol": 5.08, "PBEsol on the mesh": 5.3}, "axial_b_MHz": {"HSE06": 4.7, "DD-PBE0": 4.66, "r²SCAN": 4.55, "PBEsol": 4.3, "PBEsol on the mesh": 4.69}, "principal_values_in_HSE06_MHz": [14.5, 0.47, 0.3], "axis_of_b_in_HSE06": "0.62 0.48 0.62"}, {"nucleus": "¹¹⁵In", "count": 3, "place_Å": "2.98 5.86 2.99", "from_the_nearest_atom_with_the_most_spin_Å": 4.97, "neighbours": "4 P at 2.56 Å", "spin_on_each_atom": {"HSE06": -0.001, "DD-PBE0": -0.001, "r²SCAN": -0.001, "PBEsol": 0.0, "PBEsol on the mesh": 0.0}, "spin_in_its_sphere_in_HSE06": {"s": -0.001, "p": -0.002, "d": 0.001}, "isotropic_a_MHz": {"HSE06": -9.96, "DD-PBE0": -9.43, "r²SCAN": -10.4, "PBEsol on the mesh": -6.46}, "axial_b_MHz": {"HSE06": -0.18, "DD-PBE0": -0.18, "r²SCAN": -0.26, "PBEsol": -0.17, "PBEsol on the mesh": -0.16}, "principal_values_in_HSE06_MHz": [-10.3, -9.86, -9.7], "axis_of_b_in_HSE06": "-0.71 0.00 0.71"}], "agreement_between_methods": {"about": "Each is against HSE06. The overlap is 1 − Σ|s − s′|/Σ(|s| + |s′|) over all atoms, and is 1 where their spins are the same. The counts and the mean are over the shells above that have a principal value of 5 MHz or more in HSE06, and the mean is of the changes' sizes, in the principal value whose axis lies nearest to that of HSE06's largest.", "DD-PBE0": {"overlap_of_the_atoms'_spins": 0.92, "shells_with_the_same_sign_of_a": "8 of 8", "same_strongest_shell": true, "mean_change_in_the_largest_principal_value_percent": 16}, "r²SCAN": {"overlap_of_the_atoms'_spins": 0.91, "shells_with_the_same_sign_of_a": "8 of 8", "same_strongest_shell": true, "mean_change_in_the_largest_principal_value_percent": 20}, "PBEsol": {"overlap_of_the_atoms'_spins": 0.82, "shells_with_the_same_sign_of_a": "8 of 8", "same_strongest_shell": true, "mean_change_in_the_largest_principal_value_percent": 34}}, "host_crystal": {"space_group": "F-43m", "primitive_cell_Å": ["2.9534 -2.9534 0.0000", "-2.9534 0.0000 -2.9533", "2.9534 2.9534 0.0000"], "supercell_matrix": [[-3, -6, -3], [-3, 0, 3], [-3, 0, -3]], "nearest_image_Å": 17.7}, "run_times": ["a rough start in PBEsol or PBEsol+U, an HSE06 relaxation, and the couplings in HSE06 and then in the three other methods, and in PBEsol on a mesh, in VASP (216 atoms): 45,336 s on 32 vCPUs (Intel Xeon)."]}